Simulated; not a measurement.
{"formula": "CsTlPbBi2", "space_group": "I-4m2", "property": "plasma frequency and Fermi velocity", "method": {"name": "r²SCAN+rVV10", "program": "The DFT code and BoltzTraP2 26.3.1", "known_error": "In our tests on 28 metals, its plasma frequencies missed the measured ones by 13% in the median and were mostly too high, most of all in the magnets Fe and FeSn, at 1.7 and 2.6 times the measured."}, "notes": ["BoltzTraP2 interpolated the bands from 1724 irreducible k-points. The sums over the Fermi surface are at 300 K, without spin–orbit coupling. The plasma frequency is Drude's, unscreened. All electrons are taken to have one mean free path λ, which isn't calculated. Correlations that make electrons heavier are left out."], "values": {"plasma_frequency_eV": 2.0, "rms_fermi_velocity_1e5_m_per_s": 4.62, "resistivity_times_mean_free_path_1e-16_ohm_m2": 59.2, "lowest_plasma_frequency_eV": 1.86, "highest_plasma_frequency_eV": 2.27, "resistivity_times_mean_free_path_along_best_axis_1e-16_ohm_m2": 45.7, "resistivity_times_mean_free_path_along_worst_axis_1e-16_ohm_m2": 69.5}, "structure": {"cell": {"a": 5.402, "c": 13.393}, "sites": [["Cs", "2a", 0, 0, 0], ["Tl", "2c", 0, 0.5, 0.25], ["Pb", "2d", 0, 0.5, 0.75], ["Bi", "4e", 0, 0, 0.3839]], "relaxed_in": "r²SCAN+rVV10", "starting_structure": "a calculated one from the Alexandria database"}, "ground_state": {"method": "r²SCAN+rVV10", "program": "dft", "energy_above_hull_meV_per_atom": 0, "magnetic_order": "none"}, "notes_on_the_results": {"notes": ["The plasma frequency is 1.86 eV in the ab plane and 2.27 along c, with a root mean square of 2.00. On their own k-mesh, these sums have 0.28 states per eV and atom at the Fermi level.", "The resistivity times λ is 69.5 × 10⁻¹⁶ Ω m² in the ab plane and 45.7 along c, with a harmonic mean of 59.2."]}, "run_times": {"this_property": ["r²SCAN+rVV10 single point with band energies, 2 runs (5 atoms, 200 k-points): 15 s (bands at 46 k-points) and 24 s (bands at 108 k-points) on 4 vCPUs (Intel Xeon).", "r²SCAN+rVV10 single point with band energies, 7 runs (5 atoms, 200 k-points): from 9 s (bands at 320 k-points) to 21 s (bands at 1,724 k-points) on 16 vCPUs, summing to 1.9 min.", "BoltzTraP2, band interpolation and Boltzmann transport, 5 runs (5 atoms, 2 bands): from 2 s (46 irreducible k-points) to 15 s (1,724 irreducible k-points) on 4 vCPUs (AMD EPYC), summing to 25 s.", "Together these used 34 vCPU-minutes."]}}